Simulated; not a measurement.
{"formula": "IrPCl2", "space_group": "P3m1", "property": "spin–orbit splittings at the band edges", "method": {"name": "r²SCAN with spin–orbit coupling", "program": "dft", "known_error": "In our tests on 11 semiconductors with no atom heavier than tellurium, r²SCAN's split-off energies were typically 5% under the measured ones (in Carrier and Wei, arXiv:cond-mat/0403409), while its gaps are usually too narrow, and its spin splittings have had only one test against measurement (Sakano et al., arXiv:1205.3005)."}, "notes": ["The bands, and so the gap, were made self-consistent with spin–orbit coupling, with no atom moved.", "Coordinates of k are in the reciprocal axes of the conventional cell.", "The remaining notes are on the crystal's structure and ground state.", "In our tests on compounds of Rh, Ir, Pd, Pt or Au with oxygen or a halogen, the gap in r²SCAN+rVV10 was typically 30 to 50% narrower than HSE06's, which may itself be too wide.", "With spin–orbit coupling a gap in r²SCAN+rVV10 is usually too narrow, so it needn't be nearer the real one than the gap without."], "structure": {"cell": {"a": 3.486, "c": 7.612}, "sites": [["Ir", "1a", 0, 0, 0], ["P", "1b", "1/3", "2/3", 0.1333], ["Cl", "1b", "1/3", "2/3", 0.3989], ["Cl", "1c", "2/3", "1/3", 0.7853]], "relaxed_in": "r²SCAN+rVV10", "starting_structure": "a calculated one from the Alexandria database"}, "values": {"r²SCAN_gap_without_the_coupling_eV": 2.63, "r²SCAN_gap_with_the_coupling_eV": 2.31, "valence_top_at": "near k = (0.32, 0, 0.14)", "conduction_bottom_at": "H", "valence_spin_splitting_meV": 420, "conduction_spin_splitting_meV": 110}, "ground_state": {"method": "r²SCAN+rVV10", "program": "dft", "energy_above_hull_meV_per_atom": 0, "magnetic_order": "none"}, "notes_on_the_results": {"notes": ["Without the coupling, neither edge is a threefold level that lies clear of the other bands, so no split-off energy is given.", "Spins at the valence edge: the next level's spin isn't opposed to the edge's. The edge and the nearest level with an opposed spin lie 417 meV apart. The edge is a valley away from the k-points at which time reversal makes them meet, so it has no linear coefficient. Of such points the band comes nearest to the edge at L, 220 meV lower, near which its branches part by 2αk, with α of 0.62 eV Å along [0 1 0], 0.57 along [2 1 0], and next to nothing at right angles to both.", "Spins at the conduction edge: the band's two branches lie 112 meV apart, with their spins along [0 0 1]. The edge is a valley away from the k-points at which time reversal makes them meet, so it has no linear coefficient. Of such points the band comes nearest to the edge at L, 327 meV higher, near which its branches part by 2αk, with α of 0.60 eV Å roughly along [2 1 0], 0.38 along [0 1 0], and next to nothing at right angles to both."]}, "run_times": {"this_property": ["r²SCAN single point, 2 runs (4 atoms): 4 s (144 k-points) and 4 s (540 k-points) on 4 vCPUs (AMD EPYC).", "r²SCAN single point with band energies, 3 runs (4 atoms, 144 k-points): from 3 s (bands at 25 k-points) to 6 s (bands at 102 k-points) on 4 vCPUs (AMD EPYC), summing to 13 s.", "r²SCAN+SOC single point with band energies (4 atoms, 144 k-points, with a search for the band edges over many further k-points): 18 s on 4 vCPUs (AMD EPYC).", "Together these used 2.6 vCPU-minutes."]}}